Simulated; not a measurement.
{"formula": "AgNiPdF6", "space_group": "P4_2nm", "property": "magnetic moments under pressure", "method": {"name": "r²SCAN+U (U = 2.4 eV on Ni), from cells of slightly less and more volume with the shape and atoms relaxed, at 0 K", "program": "dft", "known_error": "In our tests of r²SCAN on three strongly magnetic metals, the net moment's fall with pressure was within 12% of the measured one in two of them, but three times too small in YFe₂, and in 29 crystals whose d ln m/d ln V was 1 or more, another meta-GGA found no magnetic order in half, and typically differed by a factor of two in the rest."}, "notes": ["The remaining notes are on the crystal's structure and ground state.", "r²SCAN+U can choose the wrong magnetic order, or give one to a crystal that really has none."], "caution": "Some of these results are doubtful; see the notes after them.", "structure": {"cell": {"a": 4.843, "c": 10.087}, "sites": [["Ag", "2a", 0, 0, 0], ["Ni", "2a", 0, 0, 0.335], ["Pd", "2a", 0, 0, 0.6712], ["F", "4c", 0.1863, 0.1863, 0.4976], ["F", "4c", 0.1957, 0.1957, 0.186], ["F", "4c", 0.2127, 0.2127, 0.8257]], "relaxed_in": "r²SCAN+U (U = 2.4 eV on Ni)", "starting_structure": "a calculated one from the Alexandria database"}, "values": {"log_moment_slope_with_log_volume": 0.02, "hydrostatic_bulk_modulus_GPa": 106}, "ground_state": {"method": "r²SCAN+U", "program": "dft", "energy_above_hull_meV_per_atom": 72, "magnetic_order": "ferrimagnetic", "kind_of_order_is_decided_in_this_method": false}, "notes_on_the_results": {"notes": ["With 2% less and more volume (steps of 0.02 in ln V), and the shape and atoms relaxed, in the same magnetic order, the pressure changes by +2.21 and −2.02 GPa, which is a bulk modulus of 106 GPa. Each 1% of volume changes a by 0.43% and c by 0.14%.", "The integral of the spin density's size, which is 0.45 μB per atom, changes by −0.06% when squeezed and by +0.04% when stretched, so d ln m/d ln V is 0.02. The net moment doesn't change.", "Its elastic constants didn't settle whether the structure is mechanically stable, and these results are for it with its symmetry kept.", "The remaining notes are on the crystal's structure and ground state.", "The magnetic order is undecided, since the lowest states are too close to rank with confidence.", "The crystal comes out as a metal with its U, which suits insulators: a U favours moments, and an order of charges or orbitals that would open a gap can be missed."]}, "run_times": {"this_property": ["r²SCAN+U relaxation in a fixed cell, 5 runs (18 atoms, 384 k-points, spin-polarised): from 37 s (4 steps) to 73 s (5 steps) on 16 vCPUs (AMD EPYC), summing to 4.0 min."]}}